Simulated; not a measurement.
{"material": "I4/m Nb₄N₅(100) on Pmmn Cu₃Ge(001)", "family": "joints between two conductors", "design": {"substrate": "Cu3Ge", "film": "Nb4N5", "fit": 1}, "method": "One abrupt interface between two stoichiometric slabs in vacuum, at 0 K, with the film strained to the substrate. Indices are on the axes of each space group's standard setting. Each crystal was relaxed beforehand in r²SCAN+rVV10 in VASP. The learned potential PET-MAD ranked its faces and endings, and with D3 chose the arrangement, and but for magnetic metals and some other magnets set the film's thinning and inner displacements and each slab's far face, which DFT holds as they are. r²SCAN+rVV10 in our DFT code (PAW, 480 eV, dipole correction) relaxed up to 6 Å on each side of the interface, and the same atoms of each slab alone, for up to three pairs of endings. The values are those of the pair with the highest work of separation less the cost of its two cuts, which is the potential's less what the bare slabs gain in DFT.", "check_against_measurements": {"summary": "The works were compared with published values for 30 pairs. The 6 pairs of solid elements, whose values rest on estimated surface energies, were 0.27 J/m² off (root mean square), but the 24 of a metal on a carbide, nitride or boride, mostly measured as liquid drops and then raised by 28% (the median by which the solid metals' calculated surface energies exceed their liquids' measured surface tensions), were 1.3 J/m² too high on average, and their differences hardly beat predicting none (1.15 against 1.26 J/m²). The work functions of 41 faces, nearly all of elements, were 0.31 eV off, and 0.11 eV too low on average. Works between other compounds, and the distance, are unchecked. About a fifth of the library was added after this comparison: most of its magnets, ordered alloys and semimetals, every crystal of over 24 atoms, and those with Pr, Nd or a noble gas.", "properties": {"work of separation": {"bar": "missed, with an error in a change of 1.18 J/m², against a bar of 0.45 and 1.44 for predicting no change", "least_change_taken_as_resolved": "1.45 J/m²"}, "contact potential": {"bar": "missed, with an error in a change of 0.41 eV, against a bar of 0.30 and 0.82 for predicting no change", "least_change_taken_as_resolved": "0.45 eV"}}}, "warnings": ["Nothing tests how far the two crystals would react in time, or whether this interface could be grown. Other faces, endings or oxygen contents can give very different values."], "caution": "Some of these results are doubtful; see the notes after them.", "substrate": {"formula": "Cu3Ge", "space_group": "Pmmn", "lattice_lengths_A": [4.158, 5.218, 4.519], "face": "(001)", "cells_in_the_ending": 1, "outer_planes_before_relaxing": "Cu₂, CuGe at 0.8 Å, CuGe at 2.3 Å", "on_the_relaxed_bare_face": "each element's outermost atom lies at a depth of 0.0 Å for Cu and 0.3 Å for Ge", "bare_work_function_eV": 4.6}, "film": {"formula": "Nb4N5", "space_group": "I4/m", "lattice_lengths_A": [6.866, 6.866, 4.275], "face": "(100)", "cells_in_the_ending": 1, "outer_planes_before_relaxing": "NbN, NbN at 0.8 Å, NbN at 1.4 Å, NbN at 2.1 Å", "on_the_relaxed_bare_face": "each element's outermost atom lies at a depth of 0.0 Å for N and 0.3 Å for Nb", "note": "The lattice lengths are the unstrained crystal's, and the bare levels the strained film's.", "bare_work_function_eV": 3.22}, "fit": "3 cells of Nb₄N₅(100) on 4 of Cu₃Ge(001), with [001] along [100], in 86.8 Å² and 204 atoms; the film is strained by +1.3% and −2.8% in the plane and +1.1% along its normal", "values": {"work_of_separation_J_per_m2": 1.78, "shortest_distance_across_A": 1.96, "contact_potential_eV": -1.37}, "standard_errors": {"work_of_separation_J_per_m2": 0.05, "contact_potential_eV": 0.04, "shortest_distance_across_A": 0.02}, "definitions": {"work_of_separation_J_per_m2": "The energy to part the interface into two relaxed slabs, with the film still strained.", "shortest_distance_across_A": "The shortest distance between an atom of the substrate and one of the film.", "contact_potential_eV": "The film's work function less the substrate's, on the bare faces that join.", "standard_errors": "Rough allowances for tied endings, a field in a slab, charge in r²SCAN's bands or a semimetal's gap on the k-mesh. They aren't statistical, and leave out the method's own error."}, "search": ["the learned potential PET-MAD, with D3's dispersion, relaxed 48 placings of 6 pairs of endings, and has a work of separation of 2.05 J/m² for this one", "Cu₃Ge ends, before relaxing and in one cell of its face, in Cu₂, CuGe at 0.8 Å, CuGe at 2.3 Å", "Nb₄N₅ ends, before relaxing and in one cell of its face, in NbN, NbN at 0.8 Å, NbN at 1.4 Å, NbN at 2.1 Å"], "other_endings": ["in the same DFT with Cu₃Ge ending in CuGe, Cu₂ at 0.8 Å, Cu₂ at 2.3 Å, CuGe at 3.0 Å, which ranks 0.01 J/m² behind: contact potential −1.46 eV and work of separation 1.68 J/m², with a bare work function of 4.69 eV for Cu₃Ge and N–Cu nearest across (its joined cell's furthest atom, of Cu, moved 0.38 Å)", "in the same DFT with Nb₄N₅ ending in NbN, NbN at 0.8 Å, N at 1.5 Å, NbN at 2.2 Å, which ranks 0.26 J/m² behind: contact potential −1.52 eV and work of separation 1.71 J/m², with a bare work function of 3.08 eV for Nb₄N₅ and N–Cu nearest across (its joined cell's furthest atom, of Cu, moved 0.28 Å)", "another pair of endings ties with the first, in this ranking or in the potential's alone, so its values could have come first"], "bonding": "shortest distance across 1.96 Å (N–Cu, the film's atom first); contacts within 1.17 times their covalent radii and 0.7 Å of both atoms' shortest: N–Cu 5.8 per nm² at 1.96–2.23 Å, Nb–Ge 4.6 per nm² at 2.68–2.86 Å, Nb–Cu 12.7 per nm² at 2.71–3.33 Å", "structure": {"cell_A": [[4.158, 0.0, 0.0], [0.0, 20.873, 0.0], [0.0, 0.0, 40.32]], "symbols": "Cu Cu Ge Cu Cu Ge Cu Cu Cu Cu Ge Cu Cu Ge Cu Cu Cu Cu Ge Cu Cu Ge Cu Cu Cu Cu Ge Cu Cu Ge Cu Cu Cu Cu Ge Cu Cu Ge Cu Cu Cu Cu Ge Cu Cu Ge Cu Cu Cu Cu Ge Cu Cu Ge Cu Cu Cu Cu Ge Cu Cu Ge Cu Cu Cu Cu Ge Cu Cu Ge Cu Cu Cu Cu Ge Cu Cu Ge Cu Cu Cu Cu Ge Cu Cu Ge Cu Cu Cu Cu Ge Cu Cu Ge Cu Cu N N Nb N Nb Nb N Nb N N N Nb N Nb Nb N Nb N N N Nb N Nb Nb N Nb N N N Nb N Nb Nb N Nb N N N Nb N Nb Nb N Nb N N N Nb N Nb Nb N Nb N N N Nb N Nb Nb N Nb N N N Nb N Nb Nb N Nb N N N Nb N Nb Nb N Nb N N N Nb N Nb Nb N Nb N N N Nb N Nb Nb N Nb N N N Nb N Nb Nb N Nb N", "substrate_atoms": 96, "positions_from_the_learned_potential_A": [[2.08, 1.31, 6.94], [2.08, 3.91, 6.94], [4.16, 2.61, 7.29], [0.0, 0.0, 7.45], [2.08, 2.61, 9.09], [2.08, 0.0, 9.08], [4.16, 1.31, 9.7], [4.15, 3.9, 9.7], [2.08, 1.3, 11.25], [2.08, 3.92, 11.25], [0.0, 2.61, 11.92], [0.0, 0.0, 11.96], [2.08, 2.61, 13.44], [2.08, 0.0, 13.49], [4.16, 1.28, 14.15], [4.16, 3.9, 14.17], [2.08, 1.27, 15.6], [2.08, 3.92, 15.68], [0.0, 2.54, 16.3], [4.15, 0.03, 16.44], [2.08, 2.48, 17.78], [2.09, 20.83, 18.88], [0.01, 1.29, 18.62], [0.0, 3.85, 18.44], [2.08, 6.53, 6.94], [2.08, 9.13, 6.94], [4.16, 7.83, 7.29], [0.0, 5.22, 7.45], [2.08, 7.83, 9.09], [2.08, 5.22, 9.08], [4.16, 6.53, 9.7], [4.15, 9.12, 9.7], [2.08, 6.52, 11.25], [2.08, 9.13, 11.25], [0.0, 7.83, 11.92], [0.0, 5.22, 11.96], [2.08, 7.83, 13.44], [2.08, 5.22, 13.49], [4.16, 6.52, 14.17], [4.16, 9.12, 14.17], [2.08, 6.52, 15.71], [2.08, 9.11, 15.68], [0.0, 7.79, 16.39], [4.15, 5.22, 16.34], [2.08, 7.73, 18.02], [2.08, 5.17, 18.01], [0.0, 6.38, 18.68], [4.15, 9.07, 18.53], [2.08, 11.74, 6.94], [2.08, 14.35, 6.94], [4.16, 13.05, 7.29], [0.0, 10.44, 7.45], [2.08, 13.05, 9.09], [2.08, 10.44, 9.08], [4.16, 11.75, 9.7], [4.15, 14.34, 9.7], [2.08, 11.74, 11.25], [2.08, 14.35, 11.25], [0.0, 13.05, 11.92], [0.0, 10.44, 11.96], [2.08, 13.05, 13.44], [2.08, 10.44, 13.49], [4.16, 11.74, 14.18], [4.16, 14.37, 14.16], [2.08, 11.77, 15.72], [2.08, 14.34, 15.67], [0.0, 13.11, 16.36], [4.16, 10.4, 16.35], [2.07, 13.14, 18.23], [2.08, 10.46, 17.89], [4.15, 11.82, 18.43], [4.15, 14.39, 18.79], [2.08, 16.96, 6.94], [2.08, 19.57, 6.94], [4.16, 18.27, 7.29], [0.0, 15.66, 7.45], [2.08, 18.26, 9.09], [2.08, 15.65, 9.08], [4.16, 16.97, 9.7], [4.15, 19.56, 9.7], [2.08, 16.96, 11.25], [2.08, 19.57, 11.25], [0.0, 18.26, 11.92], [0.0, 15.65, 11.96], [2.08, 18.26, 13.44], [2.08, 15.65, 13.49], [0.0, 16.98, 14.18], [4.16, 19.59, 14.2], [2.08, 16.99, 15.66], [2.08, 19.57, 15.71], [0.0, 18.29, 16.37], [4.16, 15.66, 16.39], [2.08, 18.32, 17.99], [2.08, 15.64, 17.83], [0.01, 17.0, 18.55], [0.0, 19.57, 18.55], [2.08, 20.51, 33.38], [0.0, 4.61, 32.76], [2.08, 4.77, 32.65], [2.08, 2.64, 32.38], [4.16, 2.71, 31.88], [2.07, 0.61, 31.85], [4.16, 0.61, 31.37], [4.16, 5.43, 30.73], [2.08, 5.54, 30.78], [4.16, 3.38, 30.08], [2.08, 1.27, 29.42], [0.0, 1.35, 29.28], [0.0, 6.24, 28.64], [2.08, 6.2, 28.59], [4.16, 4.12, 28.14], [2.08, 4.11, 27.92], [2.08, 1.92, 27.34], [0.0, 2.11, 27.25], [2.08, 20.82, 26.61], [4.16, 4.75, 25.97], [2.08, 4.93, 25.87], [2.08, 2.78, 25.29], [0.0, 2.69, 25.13], [2.08, 0.69, 24.67], [0.0, 0.59, 24.52], [0.0, 5.45, 23.9], [2.08, 5.55, 23.83], [4.16, 3.44, 23.2], [2.08, 1.29, 22.44], [0.0, 1.47, 22.51], [0.0, 6.27, 21.77], [2.08, 6.08, 21.88], [0.01, 4.15, 21.33], [2.08, 4.19, 21.09], [2.08, 2.23, 20.54], [0.0, 2.18, 20.5], [2.08, 13.56, 33.38], [0.0, 18.52, 32.76], [2.08, 18.69, 32.65], [2.08, 16.55, 32.38], [4.16, 16.62, 31.88], [2.07, 14.53, 31.85], [4.16, 14.52, 31.37], [4.16, 19.34, 30.73], [2.08, 19.45, 30.78], [4.16, 17.29, 30.08], [2.08, 15.18, 29.42], [0.0, 15.27, 29.28], [0.0, 20.16, 28.64], [2.08, 20.11, 28.59], [4.16, 18.04, 28.14], [2.08, 18.02, 27.92], [2.08, 15.83, 27.34], [0.0, 16.02, 27.25], [2.08, 13.86, 26.61], [4.16, 18.67, 25.97], [2.08, 18.85, 25.87], [2.08, 16.69, 25.29], [0.0, 16.62, 25.12], [2.08, 14.61, 24.67], [0.0, 14.52, 24.51], [0.0, 19.34, 23.88], [2.08, 19.5, 23.81], [4.16, 17.35, 23.17], [2.08, 15.18, 22.39], [0.0, 15.4, 22.49], [0.0, 20.17, 21.79], [2.08, 20.0, 21.77], [0.0, 18.05, 21.28], [2.08, 18.06, 21.1], [2.08, 16.17, 20.48], [0.0, 16.04, 20.45], [2.08, 6.6, 33.38], [0.0, 11.57, 32.76], [2.08, 11.73, 32.65], [2.08, 9.6, 32.38], [4.16, 9.67, 31.88], [2.07, 7.57, 31.85], [4.16, 7.56, 31.37], [4.16, 12.38, 30.73], [2.08, 12.49, 30.78], [4.16, 10.34, 30.08], [2.08, 8.22, 29.42], [0.0, 8.31, 29.28], [0.0, 13.2, 28.64], [2.08, 13.15, 28.59], [4.16, 11.08, 28.14], [2.08, 11.06, 27.92], [2.08, 8.87, 27.34], [0.0, 9.06, 27.25], [2.08, 6.9, 26.61], [4.16, 11.71, 25.97], [2.08, 11.89, 25.87], [2.08, 9.73, 25.29], [0.0, 9.65, 25.13], [2.08, 7.65, 24.67], [0.0, 7.56, 24.54], [0.0, 12.4, 23.9], [2.08, 12.52, 23.82], [0.0, 10.39, 23.2], [2.08, 8.25, 22.42], [0.0, 8.42, 22.51], [0.01, 13.22, 21.79], [2.09, 13.03, 21.85], [0.01, 11.1, 21.34], [2.08, 11.12, 21.1], [2.08, 9.22, 20.54], [0.0, 9.12, 20.51]], "relaxed_positions_A": [[2.08, 1.31, 6.94], [2.08, 3.91, 6.94], [4.16, 2.61, 7.29], [0.0, 0.0, 7.45], [2.08, 2.61, 9.09], [2.08, 0.0, 9.08], [4.16, 1.31, 9.7], [4.15, 3.9, 9.7], [2.08, 1.3, 11.25], [2.08, 3.92, 11.25], [0.0, 2.61, 11.92], [0.0, 0.0, 11.96], [2.08, 2.61, 13.44], [2.08, 0.0, 13.49], [4.16, 1.28, 14.18], [4.16, 3.9, 14.19], [2.08, 1.29, 15.6], [2.08, 3.91, 15.69], [0.0, 2.54, 16.34], [4.16, 0.01, 16.46], [2.08, 2.43, 17.8], [2.08, 20.8, 18.92], [0.0, 1.25, 18.65], [0.0, 3.81, 18.52], [2.08, 6.53, 6.94], [2.08, 9.13, 6.94], [4.16, 7.83, 7.29], [0.0, 5.22, 7.45], [2.08, 7.83, 9.09], [2.08, 5.22, 9.08], [4.16, 6.53, 9.7], [4.15, 9.12, 9.7], [2.08, 6.52, 11.25], [2.08, 9.13, 11.25], [0.0, 7.83, 11.92], [0.0, 5.22, 11.96], [2.08, 7.83, 13.44], [2.08, 5.22, 13.49], [4.16, 6.51, 14.2], [4.16, 9.13, 14.23], [2.08, 6.52, 15.74], [2.08, 9.11, 15.75], [0.0, 7.79, 16.44], [4.16, 5.2, 16.37], [2.08, 7.67, 18.13], [2.08, 5.09, 18.09], [0.0, 6.34, 18.75], [4.16, 9.01, 18.57], [2.08, 11.74, 6.94], [2.08, 14.35, 6.94], [4.16, 13.05, 7.29], [0.0, 10.44, 7.45], [2.08, 13.05, 9.09], [2.08, 10.44, 9.08], [4.16, 11.75, 9.7], [4.15, 14.34, 9.7], [2.08, 11.74, 11.25], [2.08, 14.35, 11.25], [0.0, 13.05, 11.92], [0.0, 10.44, 11.96], [2.08, 13.05, 13.44], [2.08, 10.44, 13.49], [4.16, 11.72, 14.2], [4.16, 14.38, 14.2], [2.08, 11.73, 15.73], [2.08, 14.32, 15.76], [-0.0, 13.09, 16.35], [4.16, 10.42, 16.46], [2.08, 13.32, 18.71], [2.08, 10.55, 18.0], [4.16, 11.91, 18.48], [4.16, 13.97, 19.83], [2.08, 16.96, 6.94], [2.08, 19.57, 6.94], [4.16, 18.27, 7.29], [0.0, 15.66, 7.45], [2.08, 18.26, 9.09], [2.08, 15.65, 9.08], [4.16, 16.97, 9.7], [4.15, 19.56, 9.7], [2.08, 16.96, 11.25], [2.08, 19.57, 11.25], [0.0, 18.26, 11.92], [0.0, 15.65, 11.96], [2.08, 18.26, 13.44], [2.08, 15.65, 13.49], [-0.0, 16.99, 14.19], [4.16, 19.6, 14.22], [2.08, 17.0, 15.66], [2.08, 19.56, 15.7], [-0.0, 18.3, 16.43], [4.16, 15.67, 16.44], [2.08, 18.31, 17.98], [2.08, 15.68, 17.84], [0.0, 17.02, 18.6], [0.0, 19.57, 18.64], [2.08, 20.67, 33.46], [0.0, 4.77, 32.83], [2.08, 4.93, 32.72], [2.08, 2.8, 32.45], [4.16, 2.87, 31.95], [2.08, 0.77, 31.92], [4.16, 0.76, 31.44], [4.16, 5.58, 30.8], [2.08, 5.69, 30.86], [4.16, 3.54, 30.15], [2.08, 1.42, 29.49], [0.0, 1.51, 29.35], [0.0, 6.4, 28.71], [2.08, 6.35, 28.66], [4.16, 4.28, 28.21], [2.08, 4.26, 28.0], [2.08, 2.07, 27.42], [0.0, 2.26, 27.32], [2.08, 20.98, 26.68], [4.16, 4.91, 26.04], [2.08, 5.09, 25.94], [2.08, 2.91, 25.37], [0.0, 2.95, 25.11], [2.08, 0.78, 24.75], [0.0, 0.8, 24.52], [0.0, 5.52, 23.94], [2.08, 5.81, 23.85], [4.16, 3.55, 23.19], [2.08, 1.41, 22.52], [0.0, 1.53, 22.42], [0.0, 6.44, 21.8], [2.08, 6.31, 21.78], [0.0, 4.33, 21.33], [2.08, 4.31, 21.16], [2.08, 2.3, 20.5], [0.0, 2.34, 20.43], [2.08, 13.71, 33.46], [0.0, 18.68, 32.83], [2.08, 18.85, 32.72], [2.08, 16.71, 32.45], [4.16, 16.78, 31.95], [2.08, 14.69, 31.92], [4.16, 14.68, 31.44], [4.16, 19.5, 30.8], [2.08, 19.61, 30.86], [4.16, 17.45, 30.15], [2.08, 15.34, 29.49], [0.0, 15.43, 29.35], [0.0, 20.32, 28.71], [2.08, 20.27, 28.66], [4.16, 18.2, 28.21], [2.08, 18.18, 28.0], [2.08, 15.99, 27.42], [0.0, 16.18, 27.32], [2.08, 14.02, 26.68], [4.16, 18.83, 26.04], [2.08, 19.01, 25.94], [2.08, 16.84, 25.37], [0.0, 16.8, 25.14], [2.08, 14.73, 24.72], [0.0, 14.68, 24.57], [0.0, 19.5, 23.96], [2.08, 19.66, 23.85], [4.16, 17.54, 23.2], [2.08, 15.28, 22.5], [0.0, 15.59, 22.58], [0.0, 20.29, 21.86], [2.08, 20.28, 21.56], [0.0, 18.2, 21.23], [2.08, 18.16, 21.17], [2.08, 16.14, 20.47], [0.0, 16.12, 20.44], [2.08, 6.76, 33.46], [0.0, 11.72, 32.83], [2.08, 11.89, 32.72], [2.08, 9.75, 32.45], [4.16, 9.82, 31.95], [2.08, 7.73, 31.92], [4.16, 7.72, 31.44], [4.16, 12.54, 30.8], [2.08, 12.65, 30.86], [4.16, 10.49, 30.15], [2.08, 8.38, 29.49], [0.0, 8.47, 29.35], [0.0, 13.36, 28.71], [2.08, 13.31, 28.66], [4.16, 11.24, 28.21], [2.08, 11.22, 28.0], [2.08, 9.03, 27.42], [0.0, 9.22, 27.32], [2.08, 7.06, 26.68], [4.16, 11.87, 26.04], [2.08, 12.05, 25.94], [2.08, 9.89, 25.37], [0.0, 9.86, 25.16], [2.08, 7.79, 24.74], [0.0, 7.72, 24.57], [0.0, 12.51, 23.95], [2.08, 12.73, 23.85], [0.0, 10.55, 23.22], [2.08, 8.4, 22.56], [0.0, 8.59, 22.55], [0.0, 13.38, 21.91], [2.08, 13.26, 21.62], [0.0, 11.25, 21.29], [2.08, 11.2, 21.21], [2.08, 9.27, 20.56], [0.0, 9.23, 20.51]], "largest_force_eV_per_A": 0.066}, "notes_on_the_results": {"warnings": ["The crystals have begun to react or mix, and the values include that. These atoms have lost at least half of their shortest bonds to their own crystal, and are bonded to the other: 1 Cu of Cu₃Ge (from Ge to N)."]}, "run_times": ["structure search with the learned potential PET-MAD and D3 (204 atoms): 675 s on 16 vCPUs (AMD EPYC).", "r²SCAN+rVV10 relaxation of a slab in our DFT code, 9 runs (96 to 204 atoms): 202 to 3,810 s each on 16 vCPUs (AMD EPYC, Intel Xeon).", "r²SCAN+rVV10 single point of a slab in our DFT code, 3 runs (204 atoms): 397 to 479 s each on 60 vCPUs (Intel Xeon).", "r²SCAN+rVV10 single point of a slab in our DFT code, 4 runs (96 to 108 atoms): 89 to 133 s each on 16 vCPUs (AMD EPYC, Intel Xeon)."]}